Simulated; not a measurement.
{"formula": "Mn2Rh9Cu", "space_group": "P4/mmm", "property": "magnetic ground state among collinear orders", "method": {"name": "r²SCAN", "program": "dft", "known_error": "On metals of V to Ni other than oxides and halides in our tests, it told rightly whether a magnet has a net moment or is an antiferromagnet in 82 of 96, made strong magnets' net moments 14% too large on average, and gave moments to 13 of 22 that have no magnetic order. Its competing phases and elements may have used any of our builds. Put on one zero, their energies agreed within 0.13 meV per atom in nine of ten, but about one magnetic run in fifty ended in another state."}, "notes": ["The moments are spins alone, and a site's is that within a sphere whose radius is about 0.4 of its atom's shortest bond.", "A label such as Rh2 counts that element's sites, in the structure's order.", "Plain r²SCAN's moments in the antiferromagnetic metals that we tested were about right where the measured ones are large, but 1 to 2 μB too high where those are about 2 μB or less. Plain r²SCAN also gives moments, small or large, to many metals that have no magnetic order."], "caution": "Some of these results are doubtful; see the notes after them.", "values": {"magnetic_order": "antiferromagnetic", "kind_of_order_is_decided_in_this_method": true, "net_moment_μB_per_formula_unit": 0.0, "site_moments_μB": {"Mn": [3.67, -3.67], "Rh2": [0.11, -0.11, 0.0], "Rh4": [0.03, -0.03, 0.0]}, "list_of_orders": [{"order": "spins opposed in none of the Mn–Mn pairs at 3.78 Å, all at 3.83 Å and all at 7.57 Å", "energy_meV_per_magnetic_atom": -64}, {"order": "the ground state's order (spins opposed in half of the Mn–Mn pairs at 3.78 Å, none at 3.83 Å and all at 7.57 Å)", "energy_meV_per_magnetic_atom": -63}, {"order": "spins opposed in none of the Mn–Mn pairs at 3.78 Å, all at 3.83 Å and none at 7.57 Å", "energy_meV_per_magnetic_atom": -57}, {"order": "spins opposed in half of the Mn–Mn pairs at 3.78 Å, none at 3.83 Å and none at 7.57 Å", "energy_meV_per_magnetic_atom": -56}, {"order": "spins opposed in all of the Mn–Mn pairs at 3.78 Å, none at 3.83 Å and all at 7.57 Å", "energy_meV_per_magnetic_atom": -31}, {"order": "parallel spins", "energy_meV_per_magnetic_atom": 0}]}, "structure": {"cell": {"a": 3.791, "c": 11.326}, "sites": [["Mn", "2g", 0, 0, 0.3318], ["Rh", "1c", 0.5, 0.5, 0], ["Rh", "2e", 0, 0.5, 0.5], ["Rh", "2h", 0.5, 0.5, 0.3328], ["Rh", "4i", 0, 0.5, 0.1656], ["Cu", "1a", 0, 0, 0]], "relaxed_in": "r²SCAN", "starting_structure": "a calculated one from the Alexandria database"}, "ground_state": {"method": "r²SCAN", "program": "dft", "energy_above_hull_meV_per_atom": 43}, "notes_on_the_results": {"notes": ["By their coarse meshes of k-points, the list's energies can be several meV off.", "Spins are opposed in half of the Mn–Mn pairs at 3.79 Å and in none at 3.81 Å. The spins form (101) layers 1.2 to 2.4 Å apart, two up and two down.", "This is the lowest state found from 12 collinear starts. The list's distances and energies, per Mn, are from rougher runs with fewer k-points, on the structure relaxed from parallel spins. With the two compared states relaxed and with the full k-points, this state lies 63 meV per Mn below parallel spins. The order that is lowest in the list has no final run to set against this one, so the pattern of the opposed spins is in doubt. The list leaves out further states, from −34 up.", "In its magnetic order, a distortion strains the crystal by up to 0.3%, which is averaged out in the structure that is given."]}}